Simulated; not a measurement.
{"formula": "Ac2(CN2)Se2", "space_group": "C2/m", "property": "spin–orbit splittings at the band edges", "method": {"name": "r²SCAN with spin–orbit coupling", "program": "dft", "known_error": "In our tests on 11 semiconductors with no atom heavier than tellurium, r²SCAN's split-off energies were typically 5% under the measured ones (in Carrier and Wei, arXiv:cond-mat/0403409), while its gaps are usually too narrow, and its spin splittings have had only one test against measurement (Sakano et al., arXiv:1205.3005)."}, "notes": ["The bands, and so the gap, were made self-consistent with spin–orbit coupling, with no atom moved.", "The crystal has an inversion, which with time reversal keeps every level twofold, so no band's spins are split.", "Coordinates of k are in the reciprocal axes of the conventional cell.", "The remaining notes are on the crystal's structure and ground state.", "The gap in r²SCAN is typically 20 to 30% too narrow, by our tests."], "values": {"r²SCAN_gap_without_the_coupling_eV": 3.17, "r²SCAN_gap_with_the_coupling_eV": 3.16, "valence_top_at": "near k = (0, 0.3, 0.5)", "conduction_bottom_at": "near k = (0.78, 0.26, 0.22)", "valence_spin_splitting_meV": 0, "valence_spin_splitting_coefficient_α_eV_Å": 0, "conduction_spin_splitting_meV": 0, "conduction_spin_splitting_coefficient_α_eV_Å": 0}, "structure": {"cell": {"a": 9.997, "b": 4.615, "c": 7.244, "beta": 97.08}, "sites": [["Ac", "4i", 0.3223, 0, 0.2384], ["C", "2a", 0, 0, 0], ["N", "4i", 0.1125, 0, 0.9475], ["Se", "4i", 0.3679, 0, 0.6707]], "relaxed_in": "r²SCAN", "starting_structure": "a calculated one from the Alexandria database"}, "ground_state": {"method": "r²SCAN", "program": "dft", "energy_above_hull_meV_per_atom": 0, "magnetic_order": "none"}, "notes_on_the_results": {"notes": ["Without the coupling, neither edge is a threefold level that lies clear of the other bands, so no split-off energy is given."]}, "run_times": {"this_property": ["r²SCAN+SOC single point with band energies (7 atoms, 64 k-points, with a search for the band edges over many further k-points): 2.1 min on 16 vCPUs (AMD EPYC)."]}}